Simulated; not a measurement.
{"molecule": "AlMe2(iPr)", "what": "The cross section and rate for the ionisation of isopropyldimethylaluminium by electrons, with its polarisability, in the gas", "formula": "C5H13Al", "ligands": {"Me": "methyl", "iPr": "isopropyl"}, "about": "Each species is calculated as one molecule in vacuum, in its lowest form found. Molecules are chosen to fill series, and some have never been made.", "series": ["The ions of MMe2(iPr), in the gas", "The ions of Al(iPr)X2, in the gas", "The ions of AlMe2X, in the gas", "The ions of AlMeₙ(iPr), in the gas", "The ions of AlMe₃₋ₙ(iPr)ₙ, in the gas"], "method": {"structure": "The lowest form found of the neutral, a singlet, from starts that the learned potential OrbMol-v2 proposed. It was relaxed in ωB97X-D3(BJ), in PySCF.", "cross_section": "The binary-encounter-Bethe (BEB) model of Kim and Rudd (Phys. Rev. A 50, 3954), a formula with no fitted constant, on the binding and kinetic energies of Hartree–Fock orbitals from PySCF 2.15.1. Those are in def2-TZVP. The level with the largest share (98%) of the orbital that ωB97X-D3(BJ)'s ion lacks is moved to ωB97M-V's vertical ionisation energy, as is any that lies above that, and the others keep Hartree–Fock's energies, which are often too deep. The rates depend strongly on those levels, so they're rougher than the peak. It's the total over all the ions that a collision gives, but leaves out excitation followed by autoionisation. Orbitals of like energies are listed together. Atoms beyond Ne have that basis uncontracted, and SBKJC core potentials, after Huo and Kim (Chem. Phys. Lett. 319, 576). Ionisation from those cores is left out.", "on_G₀W₀'s_levels": "The same sum, on ωB97X-D3(BJ)'s orbitals in that basis, with their binding energies from PySCF's G₀W₀ (density-fitted, by analytic continuation), and with no level moved. Each estimates a band of the photoelectron spectrum, without spin–orbit coupling, though beyond about 20 eV a real band often breaks up into satellites. Levels that DFT puts deeper than 40 eV only keep DFT's energies, and are marked so. A level's make-up is Löwdin's, in the free atoms' orbitals.", "dipole_and_polarisability": "ωB97M-V without its VV10 term, in PySCF, with all electrons in x2c-TZVPPall and diffuse functions. The polarisability is the electronic part alone, from the dipole in small static fields."}, "checks_against_measurements": ["On 13 measured peak cross sections of main-group molecules (etchants, CO2 and halides of Si, Ga, Ge and Sn), BEB on Hartree–Fock's levels is off by a mean of 1.54 Å² (20.6%), and it misses the limits that were set beforehand (20% in values, 50% in their differences, and 85% of those with the right sign). Its mean signed error is -9.8%, and its largest is 3.71 Å². Its differences between related molecules are 38% off, and 10 of the 11 that are clearly not zero have the right sign. On those 13, BEB on G₀W₀'s levels is off by 22.7%, and misses the limits too. On 7 more (alcohols, oxides of nitrogen and C2H2), which are too few to judge, the two are off by 12.5% and 20.6%, or 16.1% and 19.5% with a rough value for SiMe4.", "The rates, and the cross sections away from the peak, aren't checked.", "On 240 measured photoelectron bands up to 20 eV, of 50 small closed-shell molecules with no metal (matched in order), G₀W₀ is off by a mean of 0.24 eV (1.6%) and at most 1.0 eV, which passes the limit of 3% that was set beforehand. On 58 measured first bands of closed shells, many with heavy atoms, G₀W₀ is off by a mean of 0.15 eV (1.3%) and at most 0.5 eV, which passes the limit of 3% that was set beforehand. Radicals' aren't checked.", "On 16 measured polarisabilities (of hydrides, halides, three metallocenes and OsO4), ωB97M-V is off by a mean of 0.31 Å³ (3.6%), which passes the limit of 6% that was set beforehand, as do its trends. It had no case like this one, so this counts as unchecked."], "vertical_ionisation_energy_eV": {"ωB97M-V": 8.85, "PBE0-D3(BJ)": 8.6, "r²SCAN-D4": 8.43, "B2GP-PLYP-D3(BJ)": 8.81, "CCSD(T)": 8.96}, "Hartree–Fock_orbitals_[binding_eV,kinetic_eV,electrons]": [[9.7, 29.8, 2, "moved to the ionisation energy"], [10.7, 27.7, 2], [12.6, 29.1, 2], [12.7, 33.4, 2], [13.3, 22.0, 2], [14.2, 25.9, 6], [14.5, 24.3, 4], [14.9, 26.6, 2], [16.0, 23.9, 2], [16.4, 22.8, 2], [21.0, 32.6, 2], [24.8, 32.7, 6], [28.1, 33.9, 2], [304.7, 435.9, 10]], "BEB_cross_section_Å²": {"10 eV": 0.215, "12 eV": 0.757, "15 eV": 2.29, "20 eV": 6.49, "30 eV": 12.3, "50 eV": 16.8, "70 eV": 17.5, "100 eV": 16.8, "200 eV": 13.0, "500 eV": 7.49, "1000 eV": 4.5}, "its_peak": {"eV": 70, "Å²": 17.5}, "BEB_rate_coefficient_for_Maxwellian_electrons_m³_per_s": {"kT = 2 eV": {"value": 4.5e-16, "with_the_methods'_highest_and_lowest_ionisation_energies": [4.3e-16, 5.3e-16]}, "kT = 3 eV": {"value": 3.5e-15, "with_the_methods'_highest_and_lowest_ionisation_energies": [3.4e-15, 3.9e-15]}, "kT = 5 eV": {"value": 2.3e-14, "with_the_methods'_highest_and_lowest_ionisation_energies": [2.3e-14, 2.4e-14]}, "kT = 10 eV": {"value": 1.2e-13, "with_the_methods'_highest_and_lowest_ionisation_energies": [1.2e-13, 1.3e-13]}}, "on_G₀W₀'s_levels": {"G₀W₀_levels_[binding_eV,kinetic_eV,electrons,make-up]": [[9.2, 30.5, 2, "68% C 2p"], [10.1, 28.5, 2, "77% C 2p"], [11.9, 29.8, 2, "58% C 2p, 39% H 1s"], [12.0, 33.9, 2, "74% C 2p, 23% H 1s"], [12.6, 22.4, 2, "65% C 2p"], [13.5, 27.1, 4, "60% C 2p, 38% H 1s"], [13.8, 24.9, 6, "59% C 2p, 37% H 1s"], [14.0, 27.1, 2, "68% C 2p, 29% H 1s"], [15.0, 24.3, 2, "67% C 2p, 26% H 1s"], [15.3, 23.0, 2, "69% C 2p, 24% H 1s"], [18.8, 33.3, 2, "33% C 2s, 32% H 1s"], [21.8, 32.8, 4, "51% C 2s, 38% H 1s"], [22.1, 35.0, 2, "48% C 2s, 34% H 1s"], [24.4, 34.6, 2, "62% C 2s, 24% H 1s"], [278.8, 435.5, 10, "99% C 1s", "DFT's"]], "BEB_cross_section_Å²": {"10 eV": 0.137, "12 eV": 0.76, "15 eV": 2.88, "20 eV": 7.56, "30 eV": 13.9, "50 eV": 18.5, "70 eV": 19.2, "100 eV": 18.3, "200 eV": 14.1, "500 eV": 8.05, "1000 eV": 4.83}, "its_peak": {"eV": 68, "Å²": 19.2}, "BEB_rate_coefficient_for_Maxwellian_electrons_m³_per_s": {"kT = 2 eV": 4.9e-16, "kT = 3 eV": 4.1e-15, "kT = 5 eV": 2.7e-14, "kT = 10 eV": 1.4e-13}, "agreement": "Its first level, at 9.18 eV, is 4% above ωB97M-V's vertical ionisation energy. Its peak is 10% above that on Hartree–Fock's levels, and its rate at kT = 3 eV is 15% above theirs."}, "in_ωB97M-V": {"dipole_moment_D": 0.2, "mean_polarisability_Å³": 13.5}, "atoms_in_ωB97X-D3(BJ)_Å": "Al 0.000 0.000 0.000; C -1.180 -1.559 0.076; H -1.294 -1.963 1.095; H -0.763 -2.375 -0.543; H -2.186 -1.350 -0.325; C 1.373 0.312 1.358; H 2.358 0.509 0.900; H 1.489 -0.523 2.068; H 1.130 1.214 1.951; C 1.013 2.208 -1.634; C -0.198 1.276 -1.483; C -0.533 0.564 -2.804; H 0.863 2.957 -2.432; H 1.926 1.643 -1.893; H 1.232 2.757 -0.703; H -1.074 1.903 -1.217; H 0.296 -0.087 -3.134; H -0.720 1.280 -3.624; H -1.428 -0.075 -2.715", "run_times": ["ωB97X-D3(BJ) relaxations of a neutral species, with its vibrations, and its single points in four functionals and with spin–orbit coupling, and its ions at that structure, its Hartree–Fock orbitals and its dipole in small fields, in PySCF (19 atoms): 452 s on 8 vCPUs (AMD EPYC).", "ωB97X-D3(BJ) single points of a neutral and its cation, with the neutral's Hartree–Fock orbitals and G0W0 levels, in PySCF (19 atoms): 105 s on 4 vCPUs (Intel Xeon)."]}